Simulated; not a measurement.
{"formula": "Na7PaO6", "space_group": "R3", "property": "spin–orbit splittings at the band edges", "method": {"name": "r²SCAN with spin–orbit coupling", "program": "dft", "known_error": "In our tests on 11 semiconductors with no atom heavier than tellurium, r²SCAN's split-off energies were typically 5% under the measured ones (in Carrier and Wei, arXiv:cond-mat/0403409), while its gaps are usually too narrow, and its spin splittings have had only one test against measurement (Sakano et al., arXiv:1205.3005)."}, "notes": ["The bands, and so the gap, were made self-consistent with spin–orbit coupling, with no atom moved.", "Coordinates of k are in the reciprocal axes of the conventional cell.", "The remaining notes are on the crystal's structure and ground state.", "Few compounds of Pa have been made, so a missing competing phase is likelier than usual.", "Where empty 5f levels set the gap, that in r²SCAN can be far narrower than a hybrid functional's, and we haven't tested it against measurement.", "With spin–orbit coupling a gap in r²SCAN is usually too narrow, so it needn't be nearer the real one than the gap without."], "values": {"r²SCAN_gap_without_the_coupling_eV": 3.39, "r²SCAN_gap_with_the_coupling_eV": 3.19, "valence_top_at": "near k = (0.42, 0.08, 0.58)", "conduction_bottom_at": "Γ", "valence_spin_splitting_meV": 7, "valence_spin_splitting_coefficient_α_eV_Å": 0.09, "conduction_spin_splitting_meV": 0, "conduction_spin_splitting_coefficient_α_eV_Å": "under 0.05"}, "structure": {"cell": {"a": 6.553, "c": 16.127}, "sites": [["Na", "3a", 0, 0, 0], ["Na", "9b", 0.0084, 0.3999, 0.4569], ["Na", "9b", 0.0209, 0.7451, 0.5707], ["Pa", "3a", 0, 0, 0.3471], ["O", "9b", 0.0644, 0.6721, 0.0925], ["O", "9b", 0.0704, 0.3643, 0.9365]], "relaxed_in": "r²SCAN", "starting_structure": "a calculated one from the Alexandria database"}, "ground_state": {"method": "r²SCAN", "program": "dft", "energy_above_hull_meV_per_atom": 62, "magnetic_order": "none"}, "notes_on_the_results": {"notes": ["Without the coupling, neither edge is a threefold level that lies clear of the other bands, so no split-off energy is given.", "Spins at the valence edge: the band's two branches lie 7.5 meV apart. The edge lies 0.098 Å⁻¹ from the zone-boundary point k = (0.5, 0, 0.5), where time reversal makes them meet, and 1.1 meV higher than the band there. Near that point they part by 2αk, with a linear coefficient α of 0.09 eV Å roughly along [3 3 1], under 0.05 roughly along [2 −3 0], and next to nothing at right angles to both. The edge was found in a direction in which α is under 0.05 eV Å. The spins keep mostly to one axis, along [3 −3 1]. Their component along it makes up 94% of their squared length, with each direction of k weighted by its splitting squared. The points that are equivalent to it, or nearly, have other axes, and over them all the share is 39%. Rashba's pattern makes up 31% of the spins' squared length, with the same weights.", "Spins at the conduction edge: the band's two branches lie within 1 meV of each other. Near Γ they have no splitting that is linear in k, or one with a coefficient under 0.05 eV Å. The fit gives about 0.016, which is too small to be resolved here."]}, "run_times": {"this_property": ["r²SCAN+SOC single point with band energies (14 atoms, 4×4×4 k-mesh, with a search for the band edges over many further k-points): 17 s on 16 vCPUs (AMD EPYC)."]}}